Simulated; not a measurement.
{"formula": "Mn2Ti3V(PO4)6", "space_group": "P1", "property": "altermagnetism and spin splitting", "method": {"name": "r²SCAN+U (U = 1.7 eV on Mn, 1.4 eV on Ti and 1 eV on V)", "program": "dft", "known_error": "Its classing of a given order agreed with a second analysis for all 137 antiferromagnets in our tests, so it is as sure as the calculated order and structure."}, "notes": ["These values belong to the calculated collinear order, which may well not be the real one, and another order would have others.", "The remaining notes are on the crystal's structure and ground state.", "In our tests on oxides, the gap in r²SCAN with a U missed measured ones by 0.5 eV on average, and was about as often too wide as too narrow.", "r²SCAN+U can choose the wrong magnetic order, or give one to a crystal that really has none.", "With a U, an order of the d orbitals can distort a crystal far more than it really does."], "caution": "The crystal's structure or ground state is in some doubt; see the notes after the results.", "structure": {"cell": {"a": 8.551, "b": 8.566, "c": 8.581, "alpha": 60.19, "beta": 60.33, "gamma": 60.32}, "sites": [["Mn", "1a", 0, 0, 0], ["Mn", "1a", 0.4985, 0.4999, 0.4966], ["Ti", "1a", 0.146, 0.1474, 0.1464], ["Ti", "1a", 0.3563, 0.3589, 0.3569], ["Ti", "1a", 0.8524, 0.8545, 0.8531], ["V", "1a", 0.6413, 0.6407, 0.6397], ["P", "1a", 0.0372, 0.4563, 0.7523], ["P", "1a", 0.2497, 0.9575, 0.5458], ["P", "1a", 0.4538, 0.7541, 0.0374], ["P", "1a", 0.5458, 0.2512, 0.9563], ["P", "1a", 0.7517, 0.0384, 0.4548], ["P", "1a", 0.9554, 0.5468, 0.2488], ["O", "1a", 0.0088, 0.385, 0.1807], ["O", "1a", 0.0605, 0.2625, 0.9158], ["O", "1a", 0.0858, 0.9337, 0.7388], ["O", "1a", 0.1113, 0.5152, 0.3075], ["O", "1a", 0.1827, 0.0101, 0.3834], ["O", "1a", 0.2296, 0.4497, 0.5911], ["O", "1a", 0.2595, 0.9175, 0.0638], ["O", "1a", 0.3079, 0.1136, 0.5143], ["O", "1a", 0.3834, 0.1846, 0.007], ["O", "1a", 0.4112, 0.7651, 0.5514], ["O", "1a", 0.4471, 0.5924, 0.2301], ["O", "1a", 0.4861, 0.6998, 0.8797], ["O", "1a", 0.5139, 0.3088, 0.1123], ["O", "1a", 0.5524, 0.4128, 0.7634], ["O", "1a", 0.5902, 0.2308, 0.4481], ["O", "1a", 0.6145, 0.8221, 0.989], ["O", "1a", 0.6962, 0.8802, 0.4867], ["O", "1a", 0.7395, 0.0877, 0.932], ["O", "1a", 0.7629, 0.5518, 0.4086], ["O", "1a", 0.8198, 0.9887, 0.6153], ["O", "1a", 0.8802, 0.4901, 0.6934], ["O", "1a", 0.9152, 0.0634, 0.2615], ["O", "1a", 0.9329, 0.7406, 0.0847], ["O", "1a", 0.9872, 0.6167, 0.8202]], "relaxed_in": "r²SCAN+U (U = 1.7 eV on Mn, 1.4 eV on Ti and 1 eV on V)", "starting_structure": "a calculated one from the Materials Project"}, "values": {"is_altermagnet": false, "largest_spin_moment_within_a_sphere_μB": 4.36}, "ground_state": {"method": "r²SCAN+U", "program": "dft", "energy_above_hull_meV_per_atom": 0, "magnetic_order": "antiferromagnetic", "kind_of_order_is_decided_in_this_method": false}, "notes_on_the_results": {"notes": ["In the calculated order, spins are opposed in all of the Mn2–Ti2 pairs at 2.95 Å and in all of the Mn2–V pairs at 2.98 Å. An element's sites are numbered as they come in the structure. The real crystal's pattern can be another.", "It isn't an altermagnet, since a translation takes one spin's atoms to the other's, which makes the two spins' bands the same at every k-point. None of the orders that were searched is one.", "The remaining notes are on the crystal's structure and ground state.", "The crystal's structure is within 0.1 Å of space group R3.", "The crystal's relaxation began in space group R3 with 36 atoms in the primitive cell, and didn't keep that symmetry.", "The magnetic order is undecided, since the lowest states are too close to rank with confidence."]}}